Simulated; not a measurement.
{"formula": "RbPo", "space_group": "Pbam", "property": "relaxed structure and formation energy", "method": {"name": "r²SCAN+rVV10", "program": "our DFT code", "known_error": "On compounds with a large volume per atom in our tests, it missed measured formation enthalpies by 0.06 eV per atom and volumes by 1.7% on average."}, "notes": ["A learned potential took the relaxation's first steps, and DFT finished it. No distortion of lower symmetry was looked for, except any that an order of spins or orbitals brings, so the crystal may be unstable against one.", "The values with spin–orbit coupling rest on a further run, with no atom moved. All the others leave it out. In our tests on six compounds, our DFT code and VASP differed by 0.01 eV per atom on average in the coupling's effect on the formation energy.", "The hull is built from a list of measured and predicted phases of these elements, in the same method. Most of those were relaxed by a learned potential and then loosely by DFT, which in a few left the potential's cell as it was.", "Without spin–orbit coupling, which lowers free atoms of Tl, Pb, Bi and Po, the cohesive energy is too high.", "The density takes Po's mass number as 209.", "Nearly all the compounds of Po from which the hull is built are copies of like elements' compounds, so a missing competing phase is likelier than usual.", "Polonium has no stable isotope, so this crystal is radioactive.", "Its two gaps alone don't show whether spin–orbit coupling has inverted the bands.", "Without spin–orbit coupling, the gap in r²SCAN+rVV10 of a compound of Pb, Bi or Po can be far wider than the real one, as it is in PbTe and Bi₂Te₃.", "With spin–orbit coupling a gap in r²SCAN+rVV10 is usually too narrow, unless the bands are inverted, so it needn't be nearer the real one than the gap without."], "caution": "Some of these results are doubtful; see the notes after them.", "structure": {"cell": {"a": 5.79, "b": 11.145, "c": 5.052}, "sites": [["Rb", "4g", 0.1773, 0.1305, 0], ["Po", "4h", 0.1527, 0.388, 0.5]], "relaxed_in": "r²SCAN+rVV10", "before_relaxation": {"source": "a guess, made by putting other elements into another crystal's structure, with its cell estimated from like compounds, by learned potentials and a fit to DFT's volumes", "space_group": "Pbam", "cell": {"a": 6.028, "b": 11.428, "c": 4.989}, "sites": [["Rb", "4g", 0.172, 0.1323, 0], ["Po", "4h", 0.148, 0.392, 0.5]]}}, "values": {"formation_energy_eV_per_atom": -0.901, "energy_above_hull_meV_per_atom": 0, "cohesive_energy_eV_per_atom": 2.54, "band_gap_eV": 0.81, "gap_is_direct": false, "least_direct_gap_eV": 0.92, "density_g_per_cm3": 6.0, "volume_Å3_per_atom": 40.75, "magnetic_order": "none", "formation_energy_with_spin_orbit_eV_per_atom": -0.844, "band_gap_with_spin_orbit_eV": 0.55, "least_direct_gap_with_spin_orbit_eV": 0.64, "dimensions_of_bonding": 3, "is_polar": false, "nearest_neighbours_Å": {"Po–Po": 3.06, "Rb–Rb": 3.56}, "neighbours": {"Rb": "3 Rb (1 at 3.56 and 2 at 3.93 Å) and 8 Po (2 at 3.74, 4 at 3.83 and 2 at 3.96 Å)", "Po": "1 Po at 3.06 Å and 8 Rb (2 at 3.74, 4 at 3.83 and 2 at 3.96 Å)"}, "lowest_mixture_of_other_formulas": [{"formula": "Rb2Po3", "space_group": "Pnma", "share_of_atoms": 0.556, "formation_energy_eV_per_atom": -0.775, "structure_is_by_analogy": true}, {"formula": "Rb5Po3", "space_group": "I4/mcm", "share_of_atoms": 0.444, "formation_energy_eV_per_atom": -1.044, "structure_is_by_analogy": true}], "energy_above_that_mixture_meV_per_atom": -6}, "notes_on_the_results": {"notes": ["The formation energy is relative to bcc Rb and simple cubic Po.", "Another structure of this formula, one built by analogy with a form of KTe, in space group P6_3/mmc, lies 45 meV per atom above the crystal.", "Not all of this formula's structures in our list were calculated, and another may lie nearer to the crystal in energy than the one that is 45 meV per atom higher.", "The relaxed crystal is itself among the listed phases, one built by analogy with a form of RbTe.", "No moments survive from a start with parallel spins.", "The band gap is indirect, from Γ to a point near k = (0.19, 0, 0). At their nearest, the two edges' k-points lie 0.21 Å⁻¹ apart. The least direct gap lies at a point near k = (0.15, 0, 0). Here k is in the reciprocal axes of the conventional cell."]}, "run_times": {"relaxation_and_ground_state": ["The learned potential PET-MAD, first guess at the structure, which DFT may not use (8 atoms): 13 s on 4 vCPUs (AMD EPYC).", "Our DFT code, r²SCAN+rVV10 single point, 2 runs (8 atoms): 23 s (48 k-points) and 60 s (24 k-points, spin-polarised) on 4 vCPUs (Intel Xeon).", "Our DFT code, r²SCAN+rVV10 relaxation, 2 runs (8 atoms): 96 s (120 k-points, 11 steps) and 2.8 min (60 k-points, 17 steps) on 16 vCPUs (Intel Xeon).", "Our DFT code, r²SCAN+rVV10 single point with band energies (8 atoms, 64 k-points, bands at 103 k-points): 20 s on 16 vCPUs (Intel Xeon).", "Our DFT code, r²SCAN+rVV10 single point with band energies, 2 runs (8 atoms, 64 k-points): 25 s (bands at 10 k-points) and 44 s (bands at 38 k-points) on 4 vCPUs (Intel Xeon).", "Our DFT code, r²SCAN+rVV10+SOC single point with band energies, 2 runs (8 atoms, 48 k-points): 82 s (bands at 14 k-points) and 3.8 min (with a search for the band edges over many further k-points) on 16 vCPUs.", "Together these used 2.8 vCPU-hours."]}}